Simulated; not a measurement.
{"formula": "AgGeO(AsO4)", "space_group": "C2/c", "property": "orbital make-up of the electronic states", "method": {"name": "r²SCAN, with Löwdin's projections of the states", "program": "our DFT code", "known_error": "In our tests on 61 crystals, our DFT code and VASP agreed within 0.05 eV on a centre and 1 point on a share nine times in ten, but another choice of orbitals often changes a share by 10 to 60% of itself, and typically moves a centre by 0.1 eV, or by 0.3 for an early metal's d and 0.7 for a metal's p."}, "notes": ["Our DFT code projects the states on free atoms' orbitals, made orthogonal by Löwdin's method, and our own script averages over energy, so counts and shares are approximate.", "A shell's centre is the mean energy of the middle 80% of its filled states, over all its element's atoms, and its marks are the means around their 10% and 90% points. Its count includes its share of the bonds, so a formally empty shell has one too.", "What a shell has below the lowest energy that is counted, as in the 2s bands of N, O and F, is left out, so its count can be short.", "Energies are from the valence-band top, and states are counted down to −12 eV, or −17 for Ge 4s and As 4s. A shell may have gaps between its marks, so its centre is a mean and needn't be a level. Weight in a distant band can pull a mark far out, and the centre too.", "The shares of the highest filled and the lowest empty state are means over any states that are degenerate with them. Those within 0.3 eV can differ, since a flatter band nearby can outweigh that state.", "The remaining notes are on the crystal's structure and ground state.", "r²SCAN puts Cu's and Ag's filled d levels too high, so such a compound's gap is typically 0.8 to 1.5 eV too narrow, and can close."], "caution": "Some of these results are doubtful; see the notes after them.", "structure": {"cell": {"a": 6.707, "b": 8.81, "c": 6.83, "beta": 113.94}, "sites": [["Ag", "4e", 0, 0.334, 0.25], ["Ge", "4a", 0, 0, 0], ["As", "4e", 0, 0.6884, 0.25], ["O", "4e", 0, 0.0656, 0.25], ["O", "8f", 0.104, 0.2001, 0.6109], ["O", "8f", 0.195, 0.4262, 0.9226]], "relaxed_in": "r²SCAN", "starting_structure": "a calculated one from the Alexandria database"}, "values": {"filled_shells": {"Ag 4d": {"electrons_per_atom": 9.9, "centre_eV": -1.17, "lower_mark_eV": -3.3, "upper_mark_eV": -0.3}, "Ge 4s": {"electrons_per_atom": 0.6, "centre_eV": -9.59, "lower_mark_eV": -11.6, "upper_mark_eV": -5.6}, "Ge 4p": {"electrons_per_atom": 1.0, "centre_eV": -6.66, "lower_mark_eV": -9.7, "upper_mark_eV": -3.5}, "As 4s": {"electrons_per_atom": 0.6, "centre_eV": -10.59, "lower_mark_eV": -11.6, "upper_mark_eV": -7.3}, "As 4p": {"electrons_per_atom": 1.2, "centre_eV": -6.65, "lower_mark_eV": -8.4, "upper_mark_eV": -3.8}, "O 2p": {"electrons_per_atom": 5.0, "centre_eV": -4.24, "lower_mark_eV": -8.2, "upper_mark_eV": -1.7}}, "shares_within_0.3_eV_of_the_valence_band_top_percent": {"Ag 4d": 68, "O 2p": 29, "the rest": 2}, "shares_within_0.3_eV_of_the_conduction_band_bottom_percent": {"Ge 4s": 21, "O 2p": 18, "As 4s": 15, "Ag 4d": 1, "the rest": 43}, "shares_of_the_highest_filled_state_percent": {"Ag 4d": 62, "O 2p": 35, "the rest": 2}, "shares_of_the_lowest_empty_state_percent": {"Ge 4s": 22, "As 4s": 15, "O 2p": 15, "Ag 4d": 1, "the rest": 47}}, "ground_state": {"method": "r²SCAN", "program": "our DFT code", "energy_above_hull_meV_per_atom": 40, "magnetic_order": "none"}, "notes_on_the_results": {"notes": ["The rest of the states lies in shells that aren't named, such as most elements' outer s, or in no orbital, as between the atoms. At the conduction-band bottom it is so large that the named shells are a poor description. Most metals' empty p shells aren't projected on, so their neighbours' counts and shares take in part of that weight."]}, "run_times": {"this_property": ["Our DFT code, r²SCAN single point with density of states (16 atoms, 100 k-points, 1,089-point k-mesh for the density of states): 22 s on 16 vCPUs (AMD EPYC)."]}}